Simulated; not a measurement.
{"formula": "FeO(OH)", "space_group": "Pnma", "property": "electronic permittivity and Born charges", "method": {"name": "HSE06 perturbation theory, with the ions held, on the structure from r²SCAN+U (U = 2.5 eV on Fe), in its magnetic order", "program": "dft", "known_error": "In our tests of HSE06 on 15 magnetic insulators, beside four in which it gave no value or didn't finish, the electronic permittivity was typically 6% from the measured one, and no crystal's mean error was much over 10%, except in two compounds of Eu, whose values were 20 and 51% too high, but no tested crystal was molecular or hydrogen-bonded."}, "notes": ["The indices and the reflectance, at normal incidence, hold well below the gap and above the vibrations, and the polarisability is by Clausius and Mossotti's relation. A single permittivity is a mean over directions, and the single index and the reflectance follow from the mean electronic permittivity. The principal indices are listed lowest first, and the birefringence is their spread.", "Tensors have x along a and y in the plane of a and b, and a Born tensor is that of the atom at its site's listed position, with a row for each direction of the field. An element's sites are numbered in the structure's order.", "The structure's stability wasn't tested in HSE06.", "The remaining notes are on the crystal's structure and ground state.", "In our tests on oxides, the gap in r²SCAN with a U missed measured ones by 0.5 eV on average, and was about as often too wide as too narrow.", "r²SCAN+U can choose the wrong magnetic order, or give one to a crystal that really has none."], "structure": {"cell": {"a": 9.986, "b": 3.027, "c": 4.615}, "sites": [["Fe", "4c", 0.1464, 0.25, 0.0522], ["O", "4c", 0.3013, 0.25, 0.8001], ["O", "4c", 0.4458, 0.25, 0.3038], ["H", "4c", 0.414, 0.25, 0.1021]], "relaxed_in": "r²SCAN+U (U = 2.5 eV on Fe)", "starting_structure": "a measured one from the Crystallography Open Database"}, "values": {"electronic_permittivity": 4.58, "refractive_index": 2.14, "principal_refractive_indices": [2.105, 2.141, 2.171], "birefringence": 0.066, "reflectance_below_the_gap": 0.132, "electronic_polarisability_Å3_per_formula_unit": 4.53, "electronic_permittivity_tensor": [[4.43, 0, 0], [0, 4.71, 0], [0, 0, 4.58]], "born_charges_e": [{"site": "Fe", "mean": 3.64, "tensor": [[3.56, 0, -0.08], [0, 4.12, 0], [-0.4, 0, 3.24]]}, {"site": "O1", "mean": -2.37, "tensor": [[-1.95, 0, 0.56], [0, -2.61, 0], [0.79, 0, -2.55]]}, {"site": "O2", "mean": -1.89, "tensor": [[-2.11, 0, -0.13], [0, -1.79, 0], [-0.15, 0, -1.77]]}, {"site": "H", "mean": 0.62, "tensor": [[0.5, 0, 0.41], [0, 0.29, 0], [0.44, 0, 1.09]]}]}, "measured": ["Measured: refractive index 2.4 (goethite, at 589 nm).", "Measured: refractive index 2.39 (goethite (α), at 589 nm, single value).", "Measured: refractive index 2.39 (goethite (α), at 589 nm, anisotropic crystal).", "Measured: size of the birefringence 0.15 (goethite, at 589 nm).", "Measured: size of the birefringence 0.14 (goethite, at 589 nm, gamma minus alpha)."], "ground_state": {"method": "r²SCAN+U", "program": "dft", "energy_above_hull_meV_per_atom": 0, "magnetic_order": "antiferromagnetic"}, "run_times": {"this_property": ["HSE06 single point (16 atoms, 30 k-points, spin-polarised): 20 s on 16 vCPUs (AMD EPYC).", "HSE06 DFPT permittivity and Born charges with their ground state (16 atoms, 30 k-points, further k-points of its own for the field's response, spin-polarised): 3.0 min on 16 vCPUs (AMD EPYC).", "Together these used 53 vCPU-minutes."]}}